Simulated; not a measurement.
{"formula": "VWMo6", "space_group": "P4/mmm", "property": "electron–phonon coupling and superconductivity", "method": {"name": "Harmonic phonons and their coupling to the electrons by linear response in r²SCAN, without spin–orbit coupling, and then the isotropic Eliashberg equations, with an assumed μ* of 0.13, the conventional value (arXiv:cond-mat/9604124), which we take at the phonons' root mean square energy", "program": "dft", "known_error": "In our tests on 39 superconductors it gave 0.3 to 5.5 times the measured transition temperature, and typically 1.3 times, on 20 its λ was typically 1.5 times the value inferred from experiment, and a few metals that hardly superconduct, or don't, got transitions of up to 12 K."}, "notes": ["The mesh of phonons stands for a supercell 13 Å wide. The electrons' smearing of 0.4 eV, with which the phonons were calculated, can hide a weak charge-density wave. For the sums over the Fermi surface, the phonons and their coupling were interpolated onto a much denser mesh.", "Spin–orbit coupling is left out, which may matter with W.", "A transition temperature of zero means that none was found down to 0.1 K."], "caution": "Some of these results are doubtful; see the notes after them.", "values": {"electron_phonon_coupling_lambda": 0.31, "lambda_by_the_element_that_moves": {"V": 0.04, "W": 0.04, "Mo": 0.23}, "three_lowest_branches_share_of_lambda_percent": 12, "most_strongly_coupled_share_of_the_zone_that_gives_half_of_lambda_percent": 38, "superconducting_temperature_K": 0.0, "superconducting_temperature_at_other_mu_star_K": {"0.10": 0.16, "0.16": 0}, "superconducting_temperature_anisotropic_K": 0.0, "sommerfeld_coefficient_with_phonon_enhancement_mJ_per_K2_per_mol_of_formula_units": 12, "states_of_both_spins_at_fermi_level_per_eV_per_atom": 0.49, "plasma_energy_eV": 7.0, "root_mean_square_fermi_speed_1e6_m_per_s": 0.76, "coupling_weighted_logarithmic_mean_phonon_energy_meV": 24, "coupling_weighted_root_mean_square_phonon_energy_meV": 26, "lambda_times_mean_square_phonon_energy_meV2": 200, "phonon_energy_below_which_half_of_lambda_lies_meV": 25, "highest_phonon_energy_meV": 36}, "structure": {"cell": {"a": 4.43, "c": 6.265}, "sites": [["V", "1a", 0, 0, 0], ["W", "1d", 0.5, 0.5, 0.5], ["Mo", "1b", 0, 0, 0.5], ["Mo", "1c", 0.5, 0.5, 0], ["Mo", "4i", 0, 0.5, 0.2474]], "relaxed_in": "r²SCAN", "starting_structure": "a calculated one from the Open Quantum Materials Database"}, "ground_state": {"method": "r²SCAN", "program": "dft", "energy_above_hull_meV_per_atom": 2, "magnetic_order": "none"}, "notes_on_the_results": {"notes": ["With an eighth of the points on the mesh for the Fermi surface, λ comes out within 1%. The full mesh's density of states is within 3% of the converged one. The phonons' own mesh wasn't refined. At q = (0.5, 0, 0), q = (0.5, 0, 0.5), q = (0.5, 0.5, 0) and q = (0.5, 0.5, 0.5) in the reciprocal axes of the cell that is given, where a distortion would double the primitive cell, the phonons are merely interpolated, so an instability there could be missed."]}, "run_times": {"this_property": ["r²SCAN single point, 2 runs (8 atoms): 5 s (72 k-points) and 11 s (720 k-points) on 4 vCPUs (Intel Xeon).", "r²SCAN relaxation (8 atoms, 294 k-points, 4 steps): 10 s on 4 vCPUs (Intel Xeon).", "r²SCAN relaxation (8 atoms, 720 k-points, 4 steps): 8 s on 16 vCPUs (Intel Xeon).", "r²SCAN DFPT electron–phonon coupling with its ground state, Boltzmann resistivity and Eliashberg equations (8 atoms, 486 k-points, 18-point q-mesh, 9,216-point fine k- and q-mesh): 9.2 min on 60 vCPUs (Intel Xeon).", "Together these used 9.3 vCPU-hours."]}}